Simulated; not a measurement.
{"formula": "Lu2Nb2O7", "space_group": "Fd-3m", "property": "optical response and colour of a metal", "method": {"name": "r²SCAN", "program": "dft", "known_error": "In our tests on 21 metals, its reflectance near 633 nm missed the measured one by 4 percentage points in the median, but by 19 to 28 in copper, TiN and AuAl₂, and in an earlier test by 38 in VN."}, "notes": ["The spectrum is that of independent particles, without local fields or spin–orbit coupling. The free electrons' damping isn't calculated, but taken as 0.1 eV. The transitions between bands are smeared by 0.1 eV, and their lifetimes, which would smooth peaks and dips, are left out.", "A reflectance is a flat surface's at normal incidence, and the colour is that of its mirror reflection in daylight. They and ε are means over polarisations. The film is free-standing and has that mean ε, and the sunlight is AM1.5G. The sphere is far smaller than the wavelength, and a value for a range is a mean over photon energy. The dip is the lowest clear local minimum from 390 to 750 nm, and its place is only rough.", "These are the figures of the magnetic order that is given, and can change much with that order. The plasma energy and colour can be far off if the moments are false. Its magnetic order, with its orbitals, has less symmetry than the structure, and so adds to any difference between polarisations. Domains, or warmth, would average that part out.", "The remaining notes are on the crystal's structure and ground state.", "Without a U, r²SCAN can turn an insulating oxide or halide with moments into a metal.", "r²SCAN can give a metal moments that are too large, or that the real one lacks, and can choose the wrong order."], "caution": "The crystal's structure or ground state is in some doubt; see the notes after the results.", "structure": {"origin_choice": 2, "cell": {"a": 10.206}, "sites": [["Lu", "16c", 0, 0, 0], ["Nb", "16d", 0.5, 0.5, 0.5], ["O", "8a", 0.125, 0.125, 0.125], ["O", "48f", 0.4039, 0.125, 0.125]], "relaxed_in": "r²SCAN", "starting_structure": "a calculated one from the Materials Project"}, "values": {"unscreened_plasma_energy_of_free_electrons_eV": null, "lowest_plasmon_eV": null, "interband_onset_eV": 0.4, "reflectance_percent": {"450 nm": 15, "550 nm": 16, "633 nm": 18, "650 nm": 18}, "permittivity_at_633_nm": {"ε1": 5.3, "ε2": 2.1}, "dip_in_reflectance": {"wavelength_nm": 510, "reflectance_percent": 12}, "interband_ε2": {"0.5 eV": 3.0, "0.75 eV": 4.0, "1 eV": 2.5, "1.25 eV": 2.0, "1.5 eV": 1.8, "2 eV": 2.2, "3 eV": 0.38, "5 eV": 4.5}, "colour_CIELAB": {"L*": 47, "a*": 6, "b*": 4, "C*": 8}, "sunlight_absorbed_by_an_opaque_piece_percent": 82, "daylight_through_a_10_nm_film_percent": 80, "width_of_hyperbolic_range_eV": null, "absorption_of_a_small_sphere_in_water_um2_per_um3": {"400 to 700 nm": 4.1, "700 to 1350 nm": 3.5}, "mean_interband_ε2_from_800_to_2500_nm": 2.9}, "ground_state": {"method": "r²SCAN", "program": "dft", "energy_above_hull_meV_per_atom": 89, "magnetic_order": "antiferromagnetic"}, "notes_on_the_results": {"notes": ["In this method it is a semimetal, whose few free carriers depend on how the Fermi level is smeared. Their plasma energy comes out about 0.3 eV (0.3 at 45° from b, 0.3 at 45° from c and 0.3 along a), which is too rough to count as a value, and the plasmon gets none either.", "Up to 8 eV, the mean ε₂ of the transitions between bands has local peaks of 4.9 at 0.7 eV, 2.3 at 2.1 eV and 4.9 at 4.8 eV. It first reaches 1 at 0.40 eV.", "At 633 nm, depending on the polarisation, the reflectance runs from 16 to 24%, a contrast of 8 points.", "Between 0.5 and 5 eV, a small sphere of it in water absorbs with its most prominent peak at 2.24 eV, where its cross-section for each volume is 8.6 μm² per μm³ and ε is 2.3 + 3.4i for the polarisation that absorbs most. By 5 eV that cross-section has risen further, to 25. The sphere's plasmon needs ε₁ near −3.5 and a small ε₂.", "The order of its spins splits polarisations that the structure makes alike, so its contrast between polarisations and any hyperbolic range may owe something to that order, and aren't given as values.", "The remaining notes are on the crystal's structure and ground state.", "In its magnetic order, a distortion strains the crystal by up to 0.4% and shifts atoms by up to 0.01 Å, which is averaged out in the structure that is given."]}, "run_times": {"this_property": ["r²SCAN single point with independent-particle optics (22 atoms, 7×7×7 k-mesh, 245 bands, k·p interpolation between the k-points, spin-polarised): 2.5 min on 16 vCPUs (Intel Xeon)."]}}